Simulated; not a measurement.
{"formula": "CsBaSbSe4", "space_group": "P2_1/m", "property": "Bader charges", "method": {"name": "r²SCAN+rVV10, with Bader's analysis of the density", "program": "our DFT code", "known_error": "In our tests on over 100 crystals, our DFT code's and VASP's mean charges of an element differed by 0.01 e in the median, and by about 0.3 e at most, in perchlorates, where our DFT code's match a calculation with all the electrons."}, "notes": ["A Bader charge is not an oxidation state: in a salt it's usually smaller, and in an alloy it also counts how the atoms share the space.", "Our own script averages the atoms' charges, and gives any maximum of the density on a bond between two like atoms of a non-metal or metalloid to those atoms.", "The values leave out spin–orbit coupling.", "The remaining notes are on the crystal's structure and ground state.", "The gap in r²SCAN+rVV10 is typically 20 to 30% too narrow, by our tests."], "values": {"mean_charges_e": {"Cs": 0.82, "Ba": 1.48, "Sb": 1.17, "Se": -0.87}, "mean_basin_volumes_Å3": {"Cs": 39.4, "Ba": 28.1, "Sb": 21.5, "Se": 40.6}}, "structure": {"cell": {"a": 7.375, "b": 7.349, "c": 9.814, "beta": 108.27}, "sites": [["Cs", "2e", 0.2216, 0.25, 0.4295], ["Ba", "2e", 0.2648, 0.25, 0.949], ["Sb", "2e", 0.6977, 0.25, 0.805], ["Se", "2e", 0.8847, 0.25, 0.065], ["Se", "2e", 0.9014, 0.25, 0.648], ["Se", "4f", 0.481, 0.5162, 0.7622]], "relaxed_in": "r²SCAN+rVV10", "starting_structure": "a calculated one from the Alexandria database"}, "ground_state": {"method": "r²SCAN+rVV10", "program": "our DFT code", "energy_above_hull_meV_per_atom": 5, "magnetic_order": "none"}, "run_times": {"this_property": ["Our DFT code, r²SCAN+rVV10 single point with Bader charges (14 atoms, 80 k-points): 18 s on 16 vCPUs (Intel Xeon)."]}}